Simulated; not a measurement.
{"formula": "ZrRu2Zn", "space_group": "P4/mmm", "property": "Bader charges", "method": {"name": "r²SCAN, with Bader's analysis of the density", "program": "our DFT code", "known_error": "In our tests on over 100 crystals, our DFT code's and VASP's mean charges of an element differed by 0.01 e in the median, and by about 0.3 e at most, in perchlorates, where our DFT code's match a calculation with all the electrons."}, "notes": ["A Bader charge is not an oxidation state: in a salt it's usually smaller, and in an alloy it also counts how the atoms share the space.", "Our own script averages the atoms' charges, and gives any maximum of the density on a bond between two like atoms of a non-metal or metalloid to those atoms.", "Electrons between the atoms, as in an electride, count as an atom's unless the density has a maximum there."], "caution": "The crystal's structure or ground state is in some doubt; see the notes after the results.", "structure": {"cell": {"a": 4.315, "c": 3.273}, "sites": [["Zr", "1a", 0, 0, 0], ["Ru", "2e", 0, 0.5, 0.5], ["Zn", "1c", 0.5, 0.5, 0]], "relaxed_in": "r²SCAN", "starting_structure": "a calculated one from the Alexandria database"}, "values": {"mean_charges_e": {"Zr": 1.57, "Ru": -0.85, "Zn": 0.13}, "mean_basin_volumes_Å3": {"Zr": 12.1, "Ru": 18.3, "Zn": 12.3}}, "ground_state": {"method": "r²SCAN", "program": "our DFT code", "energy_above_hull_meV_per_atom": 81, "magnetic_order": "ferromagnetic"}, "notes_on_the_results": {"notes": ["The remaining notes are on the crystal's structure and ground state.", "DFT often gives a metal weak moments that the real one lacks, so this one's may not be real.", "The ground state leaves out spin–orbit coupling, which is strong on Ru, and can change or remove the moments, and with them the order and any gap."]}, "run_times": {"this_property": ["Our DFT code, r²SCAN single point with Bader charges (4 atoms, 3,380 k-points, spin-polarised): 85 s on 4 vCPUs (Intel Xeon)."]}}